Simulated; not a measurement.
{"formula": "Li8Pb3", "space_group": "R-3m", "property": "Seebeck coefficient against doping and temperature", "of": {"carriers": "electrons"}, "method": {"name": "Boltzmann equation at a constant relaxation time, on r²SCAN's bands with spin–orbit coupling", "program": "The DFT code and BoltzTraP2 26.3.1", "known_error": "In our tests on six undoped semimetals at 300 K, it had the wrong sign in four, and missed the measured coefficients by 9 to 177 μV/K. In later tests with the DFT code on ScAs and WSi₂, whose bands overlap by over 1 eV, it had the right signs, and missed their small coefficients by up to 7 μV/K. Our only test on a doped crystal whose bands overlap by over 0.1 eV in r²SCAN was Cu₃SbSe₄, which is really a semiconductor, and there it missed measured coefficients by up to 340 μV/K. Our checks add no k-points between the lines that a note describes, so a value can occasionally be off by several times what they show, above all where many bands cross near an edge, as in a supercell."}, "notes": ["Each mass is that of one parabolic band with as many electrons and the same conductivity or Seebeck coefficient. Those are of the electrons alone, and count the undoped crystal's own among them. The Seebeck mass is null where no such band was found.", "The values without an axis are for grains of all orientations side by side.", "While one sign of carrier conducts, the coefficient depends on how the relaxation time changes with energy, and not on its length. The second set of values has scattering in proportion to the density of states, which in doped crystals missed measurements by more, nearly always falling short, and sometimes had the wrong sign. Among undoped semimetals it had the measured sign in CoSi, NbP, NbAs, TaAs and ScAs, but on r²SCAN's bands not in Fe₂VAl.", "Doping only moves the Fermi level in the static crystal's bands, which is crude at 10²¹ per cm³. Phonon drag and polarons are left out, and whether the crystal can be so doped or so heated isn't calculated."], "caution": "Some of these results are doubtful; see the notes after them.", "values": {"net_doping_per_cm3": [1e+18, 1e+19, 1e+20, 1e+21], "seebeck_coefficient_microvolt_per_K": {"300 K": [2, 2, 2, 3], "600 K": [4, 4, 4, 5], "900 K": [6, 6, 6, 8]}, "seebeck_coefficient_with_scattering_by_density_of_states_microvolt_per_K": {"300 K": [1, 1, 1, -2], "600 K": [-2, -2, -2, -3], "900 K": [-5, -5, -5, -4]}, "seebeck_coefficient_by_axis_microvolt_per_K": {"a": {"300 K": [3, 3, 4, 5], "600 K": [6, 6, 7, 9], "900 K": [9, 9, 9, 12]}, "c": {"300 K": [-6, -6, -7, -5], "600 K": [-9, -9, -9, -8], "900 K": [-9, -9, -9, -9]}}, "conductivity_over_relaxation_time_1e18_per_ohm_m_s": {"300 K": [290, 290, 290, 280], "600 K": [290, 290, 290, 280], "900 K": [290, 290, 280, 280]}, "conductivity_over_relaxation_time_by_axis_1e18_per_ohm_m_s": {"a": {"300 K": [360, 360, 360, 340], "600 K": [360, 360, 360, 340], "900 K": [350, 350, 350, 340]}, "c": {"300 K": [140, 140, 150, 160], "600 K": [150, 150, 150, 160], "900 K": [150, 150, 150, 150]}}, "undoped_seebeck_coefficient_microvolt_per_K": {"300 K": 2, "600 K": 4, "900 K": 6}, "undoped_seebeck_coefficient_with_scattering_by_density_of_states_microvolt_per_K": {"300 K": 1, "600 K": -2, "900 K": -5}, "undoped_seebeck_coefficient_by_axis_microvolt_per_K": {"a": {"300 K": 3, "600 K": 6, "900 K": 9}, "c": {"300 K": -6, "600 K": -9, "900 K": -9}}, "undoped_conductivity_over_relaxation_time_1e18_per_ohm_m_s": {"300 K": 290, "600 K": 290, "900 K": 290}, "undoped_conductivity_over_relaxation_time_by_axis_1e18_per_ohm_m_s": {"a": {"300 K": 360, "600 K": 360, "900 K": 350}, "c": {"300 K": 140, "600 K": 150, "900 K": 150}}, "undoped_carriers_of_each_sign_per_cm3": {"300 K": 3e+21, "600 K": 3e+21, "900 K": 3e+21}, "fermi_level_above_the_conduction_band_bottom_eV": {"300 K": [0.75, 0.75, 0.76, 0.84], "600 K": [0.75, 0.75, 0.76, 0.84], "900 K": [0.75, 0.75, 0.76, 0.85]}, "conductivity_mass_in_electron_masses": {"300 K": [0.6, 0.6, 0.61, 0.66], "600 K": [0.61, 0.61, 0.61, 0.66], "900 K": [0.62, 0.62, 0.63, 0.68]}, "seebeck_mass_in_electron_masses": {"300 K": [0.42, 0.42, 0.42, null], "600 K": [0.4, 0.4, 0.39, 0.3], "900 K": [0.37, 0.37, 0.37, 0.28]}, "overlap_of_these_bands_eV": 2.01}, "structure": {"cell": {"a": 4.742, "c": 32.027}, "sites": [["Li", "6c", 0, 0, 0.0883], ["Li", "6c", 0, 0, 0.1787], ["Li", "6c", 0, 0, 0.273], ["Li", "6c", 0, 0, 0.362], ["Pb", "3a", 0, 0, 0], ["Pb", "6c", 0, 0, 0.4528]], "relaxed_in": "r²SCAN", "starting_structure": "a measured one from the Crystallography Open Database"}, "ground_state": {"method": "r²SCAN", "program": "dft", "energy_above_hull_meV_per_atom": 0, "magnetic_order": "none"}, "notes_on_the_results": {"notes": ["The undoped crystal's own electrons and holes change the coefficient by 10 μV/K or more up to 10²¹ per cm³ at 300 K, up to 10²¹ at 600 K and up to 10²¹ at 900 K, and the second set's often at heavier doping and lower temperature too. Those values, of which some even have their sign reversed, hang on the overlap, and on giving electrons and holes the same relaxation time. r²SCAN can close a real gap. HSE06 gives these bands no gap.", "The bands have an overlap of 2.01 eV, against an overlap of 2.27 eV without spin–orbit coupling. A narrow gap or an overlap can change much with the method, and these results with it.", "Within 0.3 eV of their bottom, the conduction bands have minima at a point near k = (0.27, 0.36, 1) (6 valleys). Here k is in the reciprocal axes of the conventional cell. Valleys with a barrier of under 15 meV between them count as one. Where two bands cross, the interpolation can make the crossing look like a valley.", "The sums count the calculated bands' states within 1.2 eV of the band edges, with BoltzTraP2's limit on the Fermi function's argument (fd._FD_XMAX) set to 60. For the second set, our script finds the mean squared velocity at each energy in bins of 0.005 meV, on up to eight randomly shifted k-meshes.", "BoltzTraP2 interpolated the bands from 3,577 k-points that symmetry leaves distinct, and misses further points in and around the overlap by about 1 meV. The crystal's lattice planes lie up to 10.7 Å apart, so each k-point near a band edge was put on a line of 16 across the zone, at right angles to those planes. As a check, the sums were repeated with lines of half as many, and with a Fourier series that is smoother from one line to the next, and on a coarser mesh of the interpolated bands, each time with other random shifts. That changes the given tables of Seebeck coefficients and conductivities by 1% or less, with a coefficient's size taken as at least 86 μV/K and at most 500.", "If the real crystal has a gap, even HSE06 may leave it too narrow or closed, since the structure was relaxed without one, which can move the bonds that set it.", "The undoped values hang on the overlap, and the coefficient above all on the assumption that electrons and holes have the same relaxation time. At 600 and 900 K the two sets disagree even in its sign, so the bands alone don't settle it.", "No doping that was calculated gives the coefficient the carriers' own sign, so they have no power factor."]}, "run_times": {"this_property": ["r²SCAN+SOC single point with band energies, 4 runs (11 atoms, 338 k-points): from 12 s (bands at 32 k-points) to 30 s (bands at 269 k-points) on 16 vCPUs (AMD EPYC), summing to 98 s.", "r²SCAN+SOC single point with band energies, 12 runs (11 atoms, 338 k-points): from 28 s (bands at 237 k-points) to 3.1 min (bands at 238 k-points) on 16 vCPUs (Intel Xeon), summing to 14 min.", "BoltzTraP2, band interpolation and Boltzmann transport, 2 runs (11 atoms, 11 bands, 3,577 irreducible k-points): 2.9 to 4.1 min each on 16 vCPUs (AMD EPYC).", "BoltzTraP2, band interpolation and Boltzmann transport, 2 runs (11 atoms, 11 bands): 2.1 min (3,577 irreducible k-points) and 2.4 min (2,753 irreducible k-points) on 4 vCPUs (AMD EPYC).", "BoltzTraP2, band interpolation and search for valleys (11 atoms, 11 bands, 730 irreducible k-points): 20 s on 4 vCPUs (Intel Xeon).", "Together these used 6.4 vCPU-hours."]}}